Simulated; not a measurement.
{"material": "amorphous SiO₂/largely crystalline HfO₂ with an oxide layer of 75% Al and 25% Po", "family": "dipole layers between amorphous silica and largely crystalline hafnia", "design": {"dopant": "Po", "codopant": "Al", "share": 75}, "added_cations_1e14_per_cm2": {"Al": 5.44, "Po": 1.81}, "method": "Learned potentials made this structure. NEP89 quenched the two films, and PET-MAD relaxed them, and then, with every mass set to 25 u, melted the middle of the stack at 5000 K, held it at 3200 K for 4.5 ps, cooled it to 1400 K in 9 ps and then to 100 K, and relaxed it. r²SCAN at 500 eV (PAW, Γ point, dipole correction) then relaxed it for up to 12 steps, towards 0.12 eV/Å. Atoms tagged 0 stayed where the potentials put them, and those tagged 2 moved as one body. The undoped stacks' and crystalline oxides' values were calculated beforehand in the DFT code, with the same PAW files. A threshold shift is the vacuum step of a blank, which is the same stack with a layer of HfO₂, less this stack's.", "check_against_measurements": "This method missed its check: for six elements, differences between mean shifts were 0.32 V off, where 0.25 was allowed and predicting no change gives 0.44. That supports a large change's direction, and not its size. The other quantities are unchecked. Measured with Al alone, in other stacks: +40 mV for each 10¹⁴/cm² (Suarez-Segovia et al., IEEE Electron Device Letters), and +0.12 V for 0.56 nm of its oxide (Zheng et al., IEEE Transactions on Electron Devices, 2022). No measured shift was compared for Po.", "limits": "There is no silicon channel, gate metal or fixed charge, and the layer was put at the interface by hand. The potentials have no explicit long-range electrostatics. PET-MAD's energies favour large dipoles more than r²SCAN's do, so it probably exaggerates differences between layers. The slab's free faces can set its gap. The melt's height is fixed by an assumed volume for each oxide, which the added thickness mostly repeats.", "note": "This is one small glass. Its step scatters from glass to glass by 0.6 to 1.2 V, depending on the layer, so only the mean of many is a prediction. A state's shares are as the DFT code divides it among the atoms, and another division would give other shares.", "zero_of_the_shifts": "The blank only adds HfO₂ to HfO₂, which should shift nothing, yet its vacuum step lies 0.26 ± 0.05 V from that of the stack with no layer, for an unknown cause. So the zero of these shifts is unsure by about that much, and those from the blank were mostly more negative than the measured ones.", "threshold_shift_of_all_cells_V": {"mean": -0.368, "standard_error": 0.079, "cells": 126, "mean_from_the_stack_with_no_layer": -0.106}, "r2SCAN": {"vacuum_step_hafnia_less_silica_eV": -1.669, "slab_gap_eV": 3.917, "highest_filled_state_shares": {"O": 0.95, "Si": 0.01, "Hf": 0.02, "Po": 0.02, "Al": 0.0}, "lowest_empty_state_shares": {"O": 0.47, "Si": 0.04, "Hf": 0.01, "Po": 0.47, "Al": 0.01}, "threshold_shift_V": -0.227, "largest_force_left_eV_per_angstrom": 0.846, "dopants": {"Al": {"effective_coordination_number": 4.21, "oxygen_bond_angstrom": 1.805, "share_of_its_oxygens_on_Si": 0.55, "share_of_its_oxygens_on_Hf": 0.45}, "Po": {"effective_coordination_number": 3.2, "oxygen_bond_angstrom": 2.062, "share_of_its_oxygens_on_Si": 0.5, "share_of_its_oxygens_on_Hf": 0.33}}, "Si_O_Si_bridges": 40, "oxygens_on_one_Si": 17, "O_O_bonds": 0}, "structure_from_the_learned_potentials": {"cell_angstrom": [10.5, 10.5, 29.0], "elements": "O O O O Si Si O Si Si Si Si O O Si O O O O Si O O O Si O O O Si Si O Si Si Si Si O O O O Si O O O Si O Si O O O O Si O O O O O O Si Si O Si O O O O O Si O O O O Si O O Hf O O O O O O O O O O O O O O Hf O Hf O Hf O O Hf O O O O O Hf Hf O Hf O O O O O Hf O Hf Hf Hf O Hf O Hf O Hf O O O O O O Hf Hf Hf O Hf O O O Hf Hf Hf O O O O Hf Hf O O Po O O Al O O O Al O O O O Al O O Al Al O Al Po", "tags": "111001101011111101001001001001000101011101111011100000110100111010100101112111121122211222112212121121212222222112221212121211122212112121121112111111111111111111111", "positions_angstrom": [[1.338, 3.313, 10.852], [1.902, 6.513, 13.602], [6.697, 6.244, 16.266], [1.158, 9.436, 7.409], [10.282, 9.322, 8.215], [5.882, 5.354, 12.564], [0.208, 9.362, 9.769], [3.871, 9.848, 6.723], [9.833, 8.973, 15.622], [7.702, 5.45, 6.674], [4.316, 0.032, 9.516], [4.254, 2.576, 15.247], [1.287, 5.913, 11.082], [1.164, 7.008, 12.237], [6.236, 9.85, 12.468], [8.05, 2.807, 12.975], [6.388, 6.367, 6.475], [0.187, 3.854, 13.301], [8.786, 3.986, 9.067], [4.925, 8.612, 6.553], [10.24, 4.628, 9.305], [4.45, 1.598, 9.044], [5.206, 7.167, 7.236], [6.844, 1.484, 11.065], [5.641, 7.363, 8.801], [8.546, 9.056, 5.635], [2.828, 2.988, 14.675], [4.771, 2.083, 7.531], [7.656, 3.997, 5.94], [1.179, 4.705, 10.005], [1.164, 9.407, 5.797], [3.706, 4.853, 8.131], [9.131, 0.048, 6.038], [4.679, 5.073, 9.43], [3.899, 6.18, 7.196], [8.118, 3.624, 10.46], [9.299, 10.493, 7.668], [7.221, 2.94, 11.631], [4.272, 8.574, 12.988], [5.925, 3.847, 11.953], [9.624, 7.906, 7.754], [6.787, 10.378, 11.08], [2.633, 4.578, 15.09], [5.528, 9.376, 13.876], [3.526, 10.17, 10.89], [0.422, 7.996, 5.389], [7.122, 5.669, 13.512], [6.022, 6.367, 11.295], [5.04, 6.553, 10.05], [3.931, 3.467, 7.299], [6.352, 2.299, 7.399], [4.395, 0.877, 6.488], [0.125, 0.099, 5.331], [2.744, 9.601, 5.538], [5.704, 0.573, 17.855], [1.186, 2.909, 12.414], [9.46, 7.758, 6.119], [5.834, 9.996, 9.808], [7.792, 2.586, 6.745], [8.871, 6.288, 5.898], [4.408, 5.511, 13.26], [6.624, 0.288, 14.66], [2.629, 7.638, 18.267], [8.246, 1.367, 5.756], [3.483, 8.7, 11.613], [8.867, 2.793, 7.956], [2.685, 2.964, 13.063], [2.251, 5.004, 8.83], [7.91, 5.144, 8.28], [3.276, 5.923, 14.33], [3.472, 9.816, 8.311], [8.248, 9.674, 10.861], [1.754, 2.489, 18.175], [0.341, 9.264, 19.457], [1.416, 9.481, 23.666], [5.458, 8.152, 17.647], [10.379, 9.894, 14.35], [5.715, 4.168, 17.988], [5.554, 6.126, 19.55], [6.659, 5.983, 23.669], [3.082, 9.578, 19.912], [8.589, 9.842, 16.238], [1.731, 7.731, 21.849], [9.474, 9.486, 23.616], [9.471, 5.99, 23.623], [8.268, 4.239, 18.104], [0.422, 2.599, 19.687], [5.512, 0.734, 23.237], [4.261, 4.241, 21.656], [8.103, 5.987, 22.147], [4.437, 9.926, 15.039], [4.336, 7.811, 19.479], [4.261, 0.734, 21.651], [6.987, 4.236, 21.853], [7.027, 5.844, 18.22], [6.986, 0.735, 21.853], [0.641, 8.887, 16.574], [4.217, 5.993, 23.614], [8.362, 5.925, 20.007], [9.292, 7.46, 15.221], [5.515, 4.235, 23.24], [4.415, 0.721, 19.506], [6.985, 7.735, 21.855], [4.361, 4.257, 19.496], [1.734, 0.734, 21.849], [9.513, 0.735, 21.663], [9.473, 2.485, 23.618], [6.66, 9.485, 23.669], [1.732, 4.237, 21.843], [2.849, 9.483, 22.133], [4.218, 9.486, 23.606], [9.736, 0.729, 19.543], [5.214, 1.023, 15.912], [0.269, 0.733, 23.244], [9.512, 4.237, 21.664], [5.511, 7.734, 23.241], [8.184, 0.75, 18.321], [0.269, 4.234, 23.244], [0.48, 5.912, 20.001], [0.266, 7.732, 23.247], [0.553, 0.807, 17.979], [1.415, 5.98, 23.667], [8.408, 9.426, 20.031], [1.416, 2.487, 23.66], [7.03, 2.101, 16.326], [3.077, 2.45, 19.873], [7.052, 2.55, 18.332], [2.852, 5.985, 22.136], [8.101, 9.485, 22.145], [4.218, 2.486, 23.605], [9.727, 4.259, 19.547], [6.66, 2.485, 23.664], [2.672, 4.457, 18.256], [3.09, 0.785, 17.839], [8.103, 2.485, 22.143], [9.653, 7.579, 19.554], [2.85, 2.486, 22.131], [5.584, 2.416, 19.75], [8.42, 2.55, 20.016], [9.514, 7.732, 21.663], [3.164, 6.026, 20.084], [1.76, 9.574, 18.072], [7.092, 9.467, 18.404], [4.261, 7.733, 21.653], [1.692, 2.006, 15.347], [0.287, 5.432, 16.008], [3.836, 6.844, 15.501], [5.654, 9.462, 19.821], [8.057, 0.898, 15.508], [8.918, 4.862, 15.202], [0.659, 1.384, 12.704], [0.31, 3.825, 17.338], [5.373, 7.459, 16.003], [3.803, 7.475, 10.586], [1.868, 8.464, 11.891], [8.128, 7.686, 18.182], [6.317, 8.128, 14.646], [0.429, 1.092, 14.452], [0.19, 6.431, 17.784], [10.111, 7.57, 12.276], [7.793, 6.471, 14.88], [9.157, 3.442, 14.085], [9.437, 1.89, 14.995], [1.863, 6.055, 18.818], [10.118, 9.59, 11.698]]}, "structure_after_r2SCAN": {"cell_angstrom": [10.5, 10.5, 29.0], "elements": "O O O O Si Si O Si Si Si Si O O Si O O O O Si O O O Si O O O Si Si O Si Si Si Si O O O O Si O O O Si O Si O O O O Si O O O O O O Si Si O Si O O O O O Si O O O O Si O O Hf O O O O O O O O O O O O O O Hf O Hf O Hf O O Hf O O O O O Hf Hf O Hf O O O O O Hf O Hf Hf Hf O Hf O Hf O Hf O O O O O O Hf Hf Hf O Hf O O O Hf Hf Hf O O O O Hf Hf O O Po O O Al O O O Al O O O O Al O O Al Al O Al Po", "tags": "111001101011111101001001001001000101011101111011100000110100111010100101112111121122211222112212121121212222222112221212121211122212112121121112111111111111111111111", "positions_angstrom": [[1.275, 3.32, 10.818], [1.87, 6.453, 13.602], [6.607, 6.224, 16.217], [1.158, 9.436, 7.409], [10.282, 9.322, 8.215], [5.861, 5.311, 12.519], [0.277, 9.315, 9.754], [3.871, 9.848, 6.723], [9.729, 8.952, 15.517], [7.702, 5.45, 6.674], [4.304, 0.038, 9.514], [4.127, 2.32, 15.129], [1.34, 5.923, 11.073], [1.172, 7.011, 12.232], [6.548, 9.559, 12.423], [7.974, 2.772, 12.924], [6.388, 6.367, 6.475], [0.105, 3.826, 13.281], [8.786, 3.986, 9.067], [4.925, 8.612, 6.553], [10.208, 4.677, 9.34], [4.45, 1.598, 9.044], [5.206, 7.167, 7.236], [6.679, 1.411, 11.135], [5.641, 7.363, 8.801], [8.546, 9.056, 5.635], [2.738, 2.893, 14.605], [4.771, 2.083, 7.531], [7.656, 3.997, 5.94], [1.17, 4.73, 9.994], [1.164, 9.407, 5.797], [3.706, 4.853, 8.131], [9.131, 0.048, 6.038], [4.667, 5.088, 9.436], [3.899, 6.18, 7.196], [8.071, 3.522, 10.413], [9.299, 10.493, 7.668], [7.137, 2.883, 11.584], [4.324, 8.783, 12.968], [5.857, 3.818, 11.883], [9.624, 7.906, 7.754], [6.821, 10.307, 11.035], [2.644, 4.483, 15.033], [5.694, 9.314, 13.851], [3.473, 10.219, 10.875], [0.422, 7.996, 5.389], [7.099, 5.555, 13.489], [6.036, 6.354, 11.283], [5.038, 6.566, 10.052], [3.931, 3.467, 7.299], [6.352, 2.299, 7.399], [4.395, 0.877, 6.488], [0.125, 0.099, 5.331], [2.744, 9.601, 5.538], [5.689, 0.48, 17.869], [1.085, 2.888, 12.361], [9.46, 7.758, 6.119], [5.79, 9.934, 9.822], [7.792, 2.586, 6.745], [8.871, 6.288, 5.898], [4.369, 5.498, 13.184], [6.453, 0.269, 14.486], [2.589, 7.578, 18.178], [8.246, 1.367, 5.756], [3.49, 8.755, 11.61], [8.867, 2.793, 7.956], [2.589, 2.886, 12.998], [2.251, 5.004, 8.83], [7.91, 5.144, 8.28], [3.257, 5.85, 14.295], [3.472, 9.816, 8.311], [8.334, 9.836, 10.642], [1.701, 2.429, 18.116], [0.288, 9.172, 19.34], [1.358, 9.401, 23.588], [5.418, 8.094, 17.624], [10.263, 9.891, 14.253], [5.658, 4.084, 17.921], [5.488, 6.046, 19.474], [6.6, 5.903, 23.591], [3.013, 9.527, 19.814], [8.439, 9.806, 16.084], [1.672, 7.651, 21.772], [9.415, 9.406, 23.539], [9.412, 5.91, 23.546], [8.201, 4.148, 18.019], [0.367, 2.516, 19.629], [5.453, 0.653, 23.16], [4.202, 4.16, 21.578], [8.044, 5.907, 22.069], [4.634, 9.461, 15.348], [4.283, 7.736, 19.411], [4.202, 0.654, 21.573], [6.928, 4.155, 21.775], [6.959, 5.764, 18.137], [6.927, 0.655, 21.775], [0.542, 8.915, 16.47], [4.158, 5.913, 23.536], [8.3, 5.844, 19.916], [9.23, 7.44, 15.125], [5.456, 4.155, 23.163], [4.362, 0.641, 19.455], [6.926, 7.655, 21.778], [4.305, 4.194, 19.415], [1.676, 0.653, 21.771], [9.455, 0.655, 21.585], [9.414, 2.405, 23.54], [6.601, 9.405, 23.591], [1.673, 4.157, 21.766], [2.79, 9.403, 22.055], [4.159, 9.406, 23.528], [9.701, 0.645, 19.474], [5.056, 0.833, 15.968], [0.21, 0.653, 23.166], [9.454, 4.157, 21.586], [5.452, 7.654, 23.164], [8.172, 0.666, 18.238], [0.21, 4.154, 23.167], [0.413, 5.815, 19.853], [0.208, 7.652, 23.17], [0.549, 0.74, 17.938], [1.357, 5.9, 23.589], [8.37, 9.353, 19.968], [1.357, 2.407, 23.582], [6.855, 1.957, 16.257], [3.014, 2.362, 19.787], [6.986, 2.458, 18.271], [2.793, 5.905, 22.058], [8.042, 9.405, 22.067], [4.16, 2.406, 23.527], [9.656, 4.156, 19.47], [6.601, 2.404, 23.587], [2.638, 4.387, 18.16], [3.109, 0.73, 17.679], [8.045, 2.404, 22.066], [9.61, 7.488, 19.466], [2.792, 2.406, 22.053], [5.527, 2.345, 19.687], [8.353, 2.464, 19.939], [9.455, 7.652, 21.585], [3.089, 5.955, 19.996], [1.717, 9.5, 17.963], [7.049, 9.389, 18.393], [4.202, 7.653, 21.575], [1.542, 1.984, 15.276], [0.221, 5.314, 15.946], [3.83, 6.764, 15.457], [5.602, 9.378, 19.805], [7.909, 0.859, 15.366], [8.865, 4.842, 15.202], [0.521, 1.368, 12.622], [0.243, 3.784, 17.331], [5.318, 7.524, 15.931], [3.833, 7.509, 10.624], [1.902, 8.468, 11.955], [8.09, 7.62, 18.107], [6.452, 7.979, 14.54], [0.276, 1.086, 14.376], [0.201, 6.454, 17.617], [10.123, 7.555, 12.222], [7.665, 6.551, 14.807], [9.036, 3.464, 14.04], [9.293, 1.877, 14.927], [1.813, 5.989, 18.696], [10.134, 9.551, 11.63]]}, "run_times": ["melt and quench of 2 cells with the learned potential PET-MAD, 64 runs (165 atoms): 3,810 to 7,407 s each on 4 vCPUs (AMD EPYC).", "r²SCAN relaxation, 127 runs (165 atoms): 298 to 1,766 s each on 16 vCPUs (AMD EPYC, Intel Xeon).", "HSE06 single point, 4 runs (165 atoms): 636 to 881 s each on 16 vCPUs (AMD EPYC, Intel Xeon)."]}